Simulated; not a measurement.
{"formula": "Sc3NbNi8", "space_group": "R3m", "property": "electric field gradients and quadrupole couplings", "method": {"name": "r²SCAN", "program": "our DFT code", "known_error": "In our tests on 74 crystals, 83 quadrupole couplings of various elements lay typically 10% from the measured ones, and within 25% four times in five, though small ones can be far off."}, "notes": ["The gradients are for atoms at rest. Vzz is the tensor's principal value of largest size. A coupling is the size of eQVzz/h, for the isotope's tabulated quadrupole moment Q (Stone, IAEA, INDC(NDS)-0833, 2021). A site's number counts its element's sites in the structure's order.", "The gradient at Ni1, Ni2, Ni3 and Ni4 is less sure than the known error says. In our repeats of gradients over 0.3 × 10²¹ V/m² that passed our other checks, our DFT code's and VASP's sizes differed by over a quarter at 17 of 48 sites of Ni and 12 of 44 of Ir, against 4% of all others."], "caution": "Some of these results are doubtful; see the notes after them.", "structure": {"cell": {"a": 4.817, "c": 23.665}, "sites": [["Sc", "3a", 0, 0, 0], ["Sc", "3a", 0, 0, 0.1257], ["Sc", "3a", 0, 0, 0.4984], ["Nb", "3a", 0, 0, 0.6221], ["Ni", "3a", 0, 0, 0.3126], ["Ni", "3a", 0, 0, 0.812], ["Ni", "9b", 0.1654, 0.8346, 0.8973], ["Ni", "9b", 0.1677, 0.8323, 0.3941]], "relaxed_in": "r²SCAN", "starting_structure": "a calculated one from the Alexandria database"}, "values": {"sites": {"Sc1": {"Vzz_1e21_V_per_m2": 0.88, "asymmetry": 0.0, "isotope": "45Sc", "quadrupole_coupling_size_MHz": 4.7, "highest_NQR_line_MHz": 1.01}, "Sc2": {"Vzz_1e21_V_per_m2": 0.02}, "Sc3": {"Vzz_1e21_V_per_m2": -1.47, "asymmetry": 0.0, "isotope": "45Sc", "quadrupole_coupling_size_MHz": 7.8, "highest_NQR_line_MHz": 1.67}, "Nb": {"Vzz_1e21_V_per_m2": 0.38, "asymmetry": 0.0, "Vzz_axis": "along c (towards a neighbouring Sc)", "isotope": "93Nb", "quadrupole_coupling_size_MHz": 2.93, "highest_NQR_line_MHz": 0.489}, "Ni1": {"Vzz_1e21_V_per_m2": -3.37, "asymmetry": 0.0, "isotope": "61Ni", "quadrupole_coupling_size_MHz": 13.2, "highest_NQR_line_MHz": 6.6}, "Ni2": {"Vzz_1e21_V_per_m2": -3.79, "asymmetry": 0.0, "isotope": "61Ni", "quadrupole_coupling_size_MHz": 14.9, "highest_NQR_line_MHz": 7.43}, "Ni3": {"Vzz_1e21_V_per_m2": -2.88, "asymmetry": 0.19, "isotope": "61Ni", "quadrupole_coupling_size_MHz": 11.3, "highest_NQR_line_MHz": 5.68}, "Ni4": {"Vzz_1e21_V_per_m2": -3.72, "asymmetry": 0.2, "isotope": "61Ni", "quadrupole_coupling_size_MHz": 14.6, "highest_NQR_line_MHz": 7.33}}}, "ground_state": {"method": "r²SCAN", "program": "our DFT code", "energy_above_hull_meV_per_atom": 46, "magnetic_order": "none"}, "notes_on_the_results": {"notes": ["By Löwdin's projections, Nb's d orbitals hold 4.45 electrons, and dxy + dx²−y² − (dxz + dyz)/2 − dz² is −0.01, with z along the axis of Vzz. These counts move charge from anions to cations, so they compare only between sites with like neighbours, and to about 0.03 electron. A positive imbalance makes Vzz more positive, but uneven p orbitals, which aren't counted, often outweigh it.", "At Sc1, Sc2, Sc3, Ni1, Ni2, Ni3 and Ni4, a coarser mesh of k-points may change the gradient by up to a quarter, or by 0.04 × 10²¹ V/m² where it is small.", "At Sc2 the asymmetry comes out as 0.00, and 45Sc's coupling and highest NQR line as 0.09 and 0.019 MHz. Only Vzz is given as a value, and it shows only that the gradient is near zero, since in a metal so small a one may be mostly the k-mesh's noise."]}, "run_times": {"this_property": ["Our DFT code, r²SCAN single point with electric field gradients (12 atoms, 1,323 k-points): 17 s on 16 vCPUs (AMD EPYC).", "Our DFT code, r²SCAN single point with electric field gradients (12 atoms, 500 k-points): 66 s on 4 vCPUs (Intel Xeon).", "Our DFT code, r²SCAN single point (12 atoms, 500 k-points): 98 s on 4 vCPUs (Intel Xeon).", "Together these used 15 vCPU-minutes."]}}